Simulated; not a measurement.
{"formula": "Rb6AlSb3", "space_group": "P2_1/m", "property": "band gap", "method": {"name": "HSE06, without phonons or spin–orbit coupling, but for the values that name the coupling", "program": "dft"}, "notes": ["The change that spin–orbit coupling makes to the gap is from HSE06 made self-consistent with it.", "Coordinates of k are in the reciprocal axes of the conventional cell."], "structure": {"cell": {"a": 10.561, "b": 6.207, "c": 12.325, "beta": 100.74}, "sites": [["Rb", "2e", 0.0408, 0.25, 0.0765], ["Rb", "2e", 0.0518, 0.25, 0.4517], ["Rb", "2e", 0.3669, 0.25, 0.9799], ["Rb", "2e", 0.3802, 0.25, 0.328], ["Rb", "2e", 0.4049, 0.25, 0.6334], ["Rb", "2e", 0.7467, 0.25, 0.216], ["Al", "2e", 0.8232, 0.25, 0.7196], ["Sb", "2e", 0.0737, 0.25, 0.7711], ["Sb", "2e", 0.6796, 0.25, 0.8765], ["Sb", "2e", 0.7114, 0.25, 0.5117]], "relaxed_in": "r²SCAN+rVV10", "starting_structure": "a measured one from the Crystallography Open Database"}, "values": {"band_gap_eV": 0.93, "gap_type": "indirect", "valence_top_at": "zone-boundary point k = (0.5, 0, 0)", "conduction_bottom_at": "Γ", "least_direct_gap_eV": 1.05, "least_direct_gap_at": "Γ", "band_gap_with_spin_orbit_eV": 0.89, "least_direct_gap_with_spin_orbit_eV": 1.0}, "ground_state": {"method": "r²SCAN+rVV10", "program": "dft", "energy_above_hull_meV_per_atom": 0, "band_gap_eV": 0.73, "band_gap_with_spin_orbit_eV": 0.7, "magnetic_order": "none"}, "notes_on_the_results": {"on_the_method": {"known_error": "In our tests on 27 semiconductors to which it gave under 1 eV, HSE06 missed the measured gap by 0.2 eV on average."}}, "run_times": {"this_property": ["HSE06 single point with band energies, 2 runs (20 atoms): 29 s (9 k-points, bands at 1 k-point) and 31 s (12 k-points, bands at 6 k-points) on 32 vCPUs (AMD EPYC).", "HSE06+SOC single point with band energies (20 atoms, 9 k-points, bands at 1 k-point): 8.1 min on 8 vCPUs (AMD EPYC).", "Together these used 97 vCPU-minutes."]}}